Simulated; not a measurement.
{"property": "binding energies and charge levels of a defect pair", "host": "germanium", "formula": "Ge", "space_group": "Fd-3m", "defect": "Bi on a site of Ge next to Sn on a site of Ge", "symbol": "Bi_Ge–Sn_Ge", "method": "The defects' values and the gaps are calculated by DFT, and not measured. The main ones are the hybrid HSE06's, with r²SCAN's beside them where those were obtained. The program is the DFT code, a plane-wave PAW code, at 420 eV, with one mean-value k-point in each supercell. In every functional the cell is held at r²SCAN's lattice, and the host's sites and the distances between them are r²SCAN's. At each charge r²SCAN relaxed many starts in the small cell (sites, bonds made or broken, spins and random moves), and the best of those in the main cell. HSE06 then relaxed the best few at the charges that might be stable, with further starts where a carrier might settle on one atom. In the main cell the lowest states' energies add r²SCAN's change from that k-point to a 2×2×2 mesh. Charged cells have Kumagai and Oba's correction (Phys. Rev. B 89, 195205), by our own code, with the static permittivity. Band edges are the perfect crystal's in the same functional, a hybrid's from a coarse mesh plus r²SCAN's change to a fine one, and they aren't shifted to the measured gap. As a check of the size, r²SCAN's lowest structures were relaxed again in the large cell. There is no spin–orbit coupling, dispersion term or vibrational energy. Each run's spin is collinear and fixed. Open shells with no net spin were tried only on dangling bonds in a covalent crystal, or where some moments had turned over by themselves. Holes on separate anions were mostly tried only with parallel spins, so their net spin is undecided.", "known_error": "Against 60 measured levels of pairs, most of them in Si and none a deep one in an oxide, this method's HSE06 missed by 0.09 eV on average and by at most 0.42, so close levels or spins may be in the wrong order, and 14 of the 60 came out metastable or at or beyond a band's edge. Against 18 measured binding energies HSE06 missed by 0.21 eV on average and by at most 0.74, nearly always binding too strongly. Other functionals' values weren't checked against measurements. Levels in wide-gap oxides and nitrides are probably less sure, since they move with the share of exact exchange. The large cell moved about 95% of r²SCAN's levels and bindings by 0.09 eV or less, though it tends to move a layered host's further. Searching 61 defects again, with three times the random moves, found a lower state in HSE06 for 5 of them, by 0.2 to 0.5 eV, and at 7 of 183 stable charges.", "definitions": "The two parts are nearest neighbours of their kinds of site, and an interstitial lies beside its partner or on an atom beside it. A binding energy is the separate parts' energy less the pair's, so it's positive where they attract. At a fixed charge the parts share it in the cheapest way that their counted states allow, which may leave a hole (h⁺) or an electron (e⁻) to the crystal. At a given Fermi level each has its own stable charge, and electrons come and go at that level. A neutral defect is the lowest of its neutral state and its charged ones with their carriers given to the crystal, at the band's edge or self-trapped. Each charge has the lowest sites, shape and spin that were found for it, so a level may join states on unlike sites. Levels are thermodynamic. Stable charges, structures and unlabelled values are HSE06's. A level at or just beyond an edge is of a localised state, and may lie inside the real gap, above all where HSE06's is too narrow. Another functional's values are for the same charges, from its own valence band, and may lie outside its own gap. They're left out where no such state was obtained in it, or its lowest isn't counted. A state isn't counted if a carrier has over 30% of its weight spread on the far half of the atoms, so shallow, hydrogen-like levels are missing, and such a donor or acceptor shows as charged across the gap. Nor is one in which the host breaks down at an extreme charge, by joining its anions with more holes than the parts bring or by further atoms leaving their sites, though most that have a milder charge's shape do count, as do most pairs with v_O at +2. Such states weren't searched in full. A state's energy is its cell's less the perfect cell's, with its electrons exchanged at the valence band's top and no reservoir for its atoms. Its nearest atoms are in Å from its middle. An atom's moment is the spin in its share of the cell, which can be a neighbour's dangling bond's. A small v is a vacancy.", "notes_with_values_in_HSE06_unless_they_name_another_method": [], "band_gap_eV": {"HSE06": 0.75, "r2SCAN": 0.35}, "binding_energies": {"at_fixed_charge": [{"reaction": "Bi_Ge(+1) + Sn_Ge(0) → Bi_Ge–Sn_Ge(+1)", "binding_eV": {"HSE06": -0.02, "r2SCAN": -0.03, "r2SCAN_in_the_large_cell": -0.03}}], "by_fermi_level_in_HSE06": [{"fermi_level": "the valence band's top", "reaction": "Bi_Ge(+1) + Sn_Ge(0) → Bi_Ge–Sn_Ge(+1)", "binding_eV": {"HSE06": -0.02}}, {"fermi_level": "mid-gap", "reaction": "Bi_Ge(+1) + Sn_Ge(0) → Bi_Ge–Sn_Ge(+1)", "binding_eV": {"HSE06": -0.02}}, {"fermi_level": "the conduction band's bottom", "reaction": "Bi_Ge(+1) + Sn_Ge(0) → Bi_Ge–Sn_Ge(+1)", "binding_eV": {"HSE06": -0.02}}], "between_neutral_defects_in_HSE06": {"binding_eV": {"HSE06": -0.02}, "with_their_carriers_in_the_crystal": ["Bi_Ge–Sn_Ge(+1)", "Bi_Ge(+1)"]}, "further_apart_in_r2SCAN": {"charge": 1, "about": "Some pairings beyond nearest neighbours, on the nearest pair's kinds of site, each relaxed once at its spin, with no search. A negative energy means that it's bound more strongly.", "pairings": [{"sites_apart_Å": 4.01, "energy_above_the_nearest_pair_eV": {"r2SCAN": -0.01}}, {"sites_apart_Å": 4.71, "energy_above_the_nearest_pair_eV": {"r2SCAN": -0.04}}, {"sites_apart_Å": 5.68, "energy_above_the_nearest_pair_eV": {"r2SCAN": -0.03}}]}}, "stable_charges_in_HSE06": [1], "charge_transition_levels": [], "parts_alone": {"Bi_Ge": {"stable_charges_in_HSE06": [1], "charge_transition_levels": []}, "Sn_Ge": {"stable_charges_in_HSE06": [0], "charge_transition_levels": []}}, "states": [{"method": "HSE06, with r²SCAN's change to the finer mesh in its energy", "charge": 1, "stable_for_fermi_levels_eV": [0.0, 0.75], "net_spin_μB": 0, "structure": "One Bi lies on a 4-fold site of Ge, with 3 Ge at 2.68 Å and 1 Sn at 2.82 Å. One Sn lies on a 4-fold site of Ge, with 3 Ge at 2.58 Å and 1 Bi at 2.82 Å. Those two atoms are 2.82 Å apart.", "energy_eV": {"HSE06": -9835.786}, "of_which_Kumagai_Oba_correction_eV": 0.134, "nearest_atoms": ["Bi 0.81 -0.81 0.81", "Sn -0.81 0.81 -0.81", "Ge -2.21 2.21 0.84", "Ge -2.21 -0.84 -2.21", "Ge 0.85 2.21 -2.21", "Ge 2.32 0.81 2.31", "Ge 2.32 -2.31 -0.81", "Ge -0.82 -2.32 2.32"]}, {"method": "HSE06, with r²SCAN's change to the finer mesh in its energy", "charge": -1, "stable_for_fermi_levels_eV": null, "net_spin_μB": 0, "structure": "One Ge lies between the sites, with 6 Ge at 2.44 to 3.10 Å. One Bi lies 0.54 Å from a 4-fold site of Ge, with 3 Ge at 2.71 to 3.29 Å and 1 Sn at 2.84 Å. One Sn lies on a 4-fold site of Ge, with 3 Ge at 2.58 to 2.59 Å and 1 Bi at 2.84 Å. A 4-fold site of Ge is empty, 1.34 Å from the Ge, 1.95 Å from the Bi and 4.03 Å from the Sn.", "energy_eV": {"HSE06": -9833.874}, "of_which_Kumagai_Oba_correction_eV": 0.001}], "search": {"charges_tried": [-1, 0, 1, 2, 3], "r2SCAN_relaxations_in_the_small_cell": 186, "r2SCAN_relaxations_in_the_main_cell": 9, "HSE06_relaxations": 3}, "host_crystal": {"lattice": "relaxed in r²SCAN", "primitive_cell_Å": ["0.0000 2.8377 -2.8377", "-2.8373 -2.8377 0.0000", "0.0000 2.8377 2.8377"], "atoms_Å": ["Ge -2.1280 0.7094 -2.1283", "Ge -0.7093 2.1283 2.1283"], "static_permittivity_in_r2SCAN_xx_yy_zz": [17.6, 17.6, 17.6], "supercells": {"small": {"atoms": 64, "nearest_image_Å": 11.3}, "main": {"atoms": 216, "nearest_image_Å": 17.0, "matrix": [[3, 6, 3], [3, 0, 3], [3, 0, -3]], "k_point": [0.23, -0.23, -0.25]}, "large": {"atoms": 440, "nearest_image_Å": 23.7}}}, "run_times": ["search of many r²SCAN relaxations, four at a time, in the small cell, 8 runs (64 atoms): 813 to 3,813 s each on 16 vCPUs (AMD EPYC, Intel Xeon).", "r²SCAN relaxation, in the main cell: 79 s on 32 vCPUs (AMD EPYC).", "r²SCAN relaxation, in the main cell, 12 runs: 7 to 17 s each on one H100.", "HSE06 band edges, in the primitive cell (2 atoms): 10 s on 32 vCPUs (AMD EPYC).", "r²SCAN band edges, in the primitive cell, 2 runs (2 atoms): 6 to 20 s each on 32 vCPUs (AMD EPYC).", "HSE06 relaxation, in the main cell, 4 runs: 16 to 65 s each on one H100.", "r²SCAN single point, in the main cell on 2×2×2 k-points: 239 s on 32 vCPUs (AMD EPYC).", "r²SCAN single point, in the main cell on 2×2×2 k-points, 7 runs: 11 to 12 s each on one H100.", "r²SCAN single point, in the main cell, 2 runs: 5 s each on one H100.", "r²SCAN relaxation, in the large cell, 2 runs: 14 to 17 s each on one H100."]}